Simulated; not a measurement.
{"material": "amorphous Hf₀.₆Sc₀.₄O₁.₈ on monolayer MoTe₂", "family": "amorphous insulators on monolayer channels", "design": {"channel": "MoTe2", "host": "Hf", "guest": "Sc", "share": 0.4, "nitrogen": 0}, "what": "one periodic stack of amorphous Hf₀.₆Sc₀.₄O₁.₈ and monolayer MoTe₂, with two interfaces", "formula": "Hf30Mo12Sc20H8O94Te24", "method": "A stack is periodic, with one perfect trigonal prismatic sheet of 12 formula units between the two faces of a film of the insulator. The film was melted and quenched alone by the learned potential PET-MAD, with every mass set to 25 u, and four hydrogens on each face, which extra anions balance (two H₂O in an oxide). Restraints kept it within 21 Å, the anions apart, and each hydrogen on an anion near its face. That potential, with D3's dispersion, laid the sheet on the film and set the stack's height. Then r²SCAN+rVV10 relaxed its atoms for up to about eight steps at Γ, and r²SCAN at one other k-point lined up the sheet and the film's middle by the potentials at their atoms. The insulator's edges are medians over 6 cells of the glass alone, which PET-MAD quenched and r²SCAN relaxed. They are from PBE0 with 1/ε∞ of exact exchange, in one snapshot of PET-MAD's zero-point and 300 K vibrations. The sheet is cut from the 2H crystal, as r²SCAN+rVV10 relaxes that. Its edges are the free sheet's in HSE06, each moved as spin–orbit coupling moves r²SCAN's. The code is our DFT code, but for the crystal, the spin–orbit shifts and the glass's ε∞, which are VASP's.", "check_against_measurements": {"summary": "This method failed its check, against 20 barriers for holes by photoemission on MoS₂ and WS₂ of one or more layers. A change of insulator was 1.31 eV off (root mean square), where 0.5 was allowed and predicting no change gives 1.28. The values were 1.0 eV off, and the worst, one each of TiO₂ and ZnO, 2.5 eV. Three changes of channel on silica were 0.95 eV off, against 0.57. Six conduction edges by internal photoemission were from 0.4 eV too low to 1.4 eV too high. These figures are from before hydrogen was tethered to the anions in the melt. The channel's gap, which the barrier for electrons subtracts, is unchecked, as are the density, the permittivity and the bonds.", "properties": {}}, "caveats": ["The barriers rest on the dipoles of the film's faces, which the potential and the assumed amount of hydrogen set, and the standard errors leave that out. The potential feels no long-range field, and nothing keeps a film unpolarised. So a stack's barriers are for the film's middle, between faces whose own can differ by 2 eV. An insulator that is grown on a sheet may meet it quite differently, and its screening of the sheet's gap isn't included.", "A stack has a gap if r²SCAN gives it over 0.3 eV at its one k-point. The others are averaged in, and the mean is unsound if they are the majority.", "By our own rule, a cell is partly crystallised if its cations' strongest Bragg peak is over half a perfect crystal's. Glassy ones have 0.15 to 0.4 of it, and some lie between.", "The hybrid's gaps of these glasses can miss those of real films by about 2 eV either way. Silica's is 9.9 eV against a measured 8.9 (Afanas'ev and Stesmans, 2000).", "The quick quench leaves defects in some films, such as molecules of water, or silicon with under four anions."], "this_stack": {"electron_barrier_ev": 1.946, "hole_barrier_ev": 2.755, "r2scan_gap_at_one_k_point_ev": 1.504}, "mean_of_all_stacks": {"electron_barrier_ev": 2.076, "hole_barrier_ev": 2.625, "percent_with_a_gap": 100.0}, "partly_crystallised": false, "strongest_bragg_peak_of_the_cations": 0.216, "closest_pair_across_without_hydrogen": {"atoms": "Te–O", "angstrom": 3.04}, "hydrogens_on_no_anion": 0, "oxygens_with_two_or_more_hydrogens": 0, "quench_ps": 13.8, "structure_from_learned_potential": {"lattice_angstrom": [[12.271, 0.0, 0.0], [-6.135, 10.627, 0.0], [0.0, 0.0, 24.058]], "sites_fractional": [["Mo", 0.184, 0.6693, 0.0688], ["Te", 0.852, 0.3389, 0.9953], ["Te", 0.8522, 0.3379, 0.145], ["Mo", 0.3525, 0.0083, 0.069], ["Te", 0.0182, 0.6718, 0.9955], ["Te", 0.0191, 0.6718, 0.1442], ["Mo", 0.186, 0.1735, 0.069], ["Te", 0.8526, 0.8381, 0.9958], ["Te", 0.8531, 0.8393, 0.1448], ["Mo", 0.3519, 0.5054, 0.0692], ["Te", 0.0177, 0.1722, 0.9948], ["Te", 0.0192, 0.1723, 0.1441], ["Mo", 0.5224, 0.839, 0.0688], ["Te", 0.1846, 0.5039, 0.9938], ["Te", 0.186, 0.5054, 0.1447], ["Mo", 0.5179, 0.3381, 0.0702], ["Te", 0.1852, 0.0059, 0.9943], ["Te", 0.1869, 0.0092, 0.1437], ["Mo", 0.6865, 0.672, 0.0705], ["Te", 0.3527, 0.3395, 0.9943], ["Te", 0.3518, 0.339, 0.1446], ["Mo", 0.852, 0.0054, 0.0699], ["Te", 0.5203, 0.6715, 0.9947], ["Te", 0.5193, 0.6713, 0.1439], ["Mo", 0.6851, 0.1724, 0.0702], ["Te", 0.3526, 0.8388, 0.9947], ["Te", 0.3539, 0.8388, 0.1399], ["Mo", 0.8526, 0.5047, 0.0707], ["Te", 0.5195, 0.1729, 0.9949], ["Te", 0.5188, 0.1724, 0.1448], ["Mo", 0.0202, 0.8401, 0.07], ["Te", 0.687, 0.5049, 0.9967], ["Te", 0.6849, 0.504, 0.1451], ["Mo", 0.019, 0.3393, 0.0698], ["Te", 0.6858, 0.0072, 0.9952], ["Te", 0.686, 0.0055, 0.1446], ["O", 0.5851, 0.4771, 0.8653], ["Hf", 0.7919, 0.1493, 0.493], ["O", 0.3158, 0.5116, 0.3912], ["O", 0.9156, 0.2998, 0.4383], ["O", 0.0982, 0.2562, 0.2958], ["O", 0.6157, 0.8356, 0.6295], ["O", 0.3393, 0.5085, 0.8688], ["O", 0.6626, 0.277, 0.7617], ["O", 0.0881, 0.5485, 0.4388], ["O", 0.0944, 0.5762, 0.7016], ["O", 0.2895, 0.1035, 0.4881], ["O", 0.6071, 0.7605, 0.3471], ["O", 0.2408, 0.68, 0.3288], ["O", 0.8093, 0.8087, 0.4075], ["Hf", 0.4296, 0.7495, 0.5968], ["Sc", 0.9138, 0.4635, 0.4896], ["O", 0.2553, 0.9601, 0.8249], ["O", 0.6257, 0.0245, 0.5362], ["Sc", 0.5613, 0.0571, 0.349], ["O", 0.2529, 0.4293, 0.6668], ["Sc", 0.4772, 0.5723, 0.5108], ["O", 0.2862, 0.2216, 0.8492], ["Hf", 0.7508, 0.1832, 0.7486], ["Hf", 0.1905, 0.807, 0.7794], ["Sc", 0.3239, 0.7829, 0.263], ["O", 0.1672, 0.8294, 0.4889], ["Sc", 0.7519, 0.9395, 0.3761], ["O", 0.8941, 0.1342, 0.7644], ["O", 0.8455, 0.1004, 0.5673], ["O", 0.6645, 0.6404, 0.6468], ["O", 0.3159, 0.2579, 0.3505], ["O", 0.2019, 0.9534, 0.7216], ["O", 0.6042, 0.3377, 0.6283], ["O", 0.3449, 0.752, 0.4371], ["Hf", 0.7848, 0.6461, 0.5845], ["Hf", 0.7572, 0.3441, 0.6022], ["Hf", 0.4664, 0.5585, 0.6816], ["Hf", 0.2128, 0.4447, 0.5798], ["Hf", 0.1156, 0.1465, 0.3499], ["O", 0.4062, 0.5056, 0.7645], ["O", 0.4131, 0.9956, 0.4769], ["O", 0.8279, 0.3042, 0.5355], ["O", 0.5581, 0.2856, 0.5178], ["Hf", 0.9046, 0.9086, 0.4767], ["O", 0.7156, 0.5034, 0.7388], ["O", 0.8756, 0.465, 0.6517], ["Hf", 0.0392, 0.8563, 0.6714], ["Sc", 0.3981, 0.6926, 0.3662], ["Hf", 0.6854, 0.0281, 0.621], ["O", 0.9287, 0.0095, 0.3426], ["O", 0.8157, 0.9815, 0.8913], ["Sc", 0.2008, 0.9328, 0.4199], ["Sc", 0.5005, 0.2946, 0.3215], ["O", 0.6539, 0.1636, 0.4374], ["Hf", 0.1953, 0.2063, 0.5012], ["O", 0.7354, 0.1434, 0.8289], ["O", 0.4714, 0.9231, 0.6408], ["O", 0.36, 0.8357, 0.5437], ["O", 0.2023, 0.8507, 0.2508], ["O", 0.4173, 0.5673, 0.5929], ["O", 0.5177, 0.7558, 0.5192], ["Sc", 0.0737, 0.6172, 0.3636], ["O", 0.5711, 0.9235, 0.3982], ["O", 0.4366, 0.3779, 0.6675], ["O", 0.3434, 0.8556, 0.7333], ["Hf", 0.7483, 0.8185, 0.6801], ["O", 0.9177, 0.3574, 0.7452], ["Hf", 0.2896, 0.9628, 0.5426], ["Sc", 0.4653, 0.3194, 0.5807], ["Hf", 0.8907, 0.1441, 0.849], ["O", 0.7293, 0.1972, 0.6513], ["Hf", 0.4043, 0.3988, 0.8333], ["O", 0.8877, 0.8595, 0.6169], ["O", 0.0534, 0.4176, 0.6147], ["O", 0.9426, 0.6866, 0.6316], ["O", 0.1452, 0.2428, 0.4235], ["Hf", 0.4991, 0.837, 0.7217], ["O", 0.2371, 0.6313, 0.5887], ["O", 0.535, 0.4796, 0.3314], ["O", 0.7619, 0.1155, 0.3417], ["O", 0.5784, 0.5671, 0.4372], ["O", 0.1022, 0.048, 0.6539], ["Sc", 0.963, 0.8535, 0.3513], ["O", 0.7892, 0.4463, 0.43], ["O", 0.0343, 0.0945, 0.8251], ["O", 0.824, 0.7478, 0.5169], ["O", 0.1066, 0.3102, 0.5203], ["O", 0.396, 0.0699, 0.3754], ["Hf", 0.0119, 0.0799, 0.7381], ["O", 0.3909, 0.6771, 0.6791], ["O", 0.4386, 0.9506, 0.2908], ["Hf", 0.2106, 0.6759, 0.5021], ["O", 0.9373, 0.4548, 0.3351], ["O", 0.2657, 0.2768, 0.5809], ["O", 0.3645, 0.3764, 0.483], ["Hf", 0.9674, 0.0601, 0.6088], ["O", 0.0393, 0.5961, 0.5373], ["Sc", 0.6949, 0.4235, 0.8107], ["O", 0.6403, 0.2498, 0.333], ["O", 0.1464, 0.0049, 0.3253], ["O", 0.5983, 0.7368, 0.7301], ["O", 0.9839, 0.3214, 0.8726], ["Sc", 0.0124, 0.4526, 0.8202], ["O", 0.0215, 0.7367, 0.7403], ["Sc", 0.0585, 0.5968, 0.6211], ["Sc", 0.6504, 0.4585, 0.4785], ["O", 0.8812, 0.5056, 0.8143], ["Hf", 0.4015, 0.4086, 0.3988], ["Hf", 0.3128, 0.1237, 0.7842], ["O", 0.4565, 0.7722, 0.805], ["O", 0.9166, 0.8899, 0.7267], ["Hf", 0.8034, 0.3227, 0.3773], ["Hf", 0.351, 0.9878, 0.6687], ["O", 0.4268, 0.6988, 0.2763], ["O", 0.0477, 0.2128, 0.6717], ["Sc", 0.137, 0.4048, 0.4456], ["O", 0.8249, 0.7029, 0.3157], ["O", 0.4121, 0.1829, 0.2611], ["Hf", 0.0746, 0.4021, 0.698], ["Hf", 0.5016, 0.8923, 0.4766], ["O", 0.1926, 0.871, 0.618], ["Sc", 0.5624, 0.3304, 0.7093], ["O", 0.8264, 0.01, 0.665], ["O", 0.1522, 0.4326, 0.7763], ["Hf", 0.4932, 0.1739, 0.4513], ["O", 0.0573, 0.9673, 0.4285], ["Hf", 0.305, 0.5815, 0.806], ["O", 0.3814, 0.1038, 0.6], ["Sc", 0.9022, 0.5476, 0.7282], ["O", 0.6432, 0.0072, 0.7177], ["O", 0.0343, 0.0467, 0.5316], ["O", 0.5234, 0.3314, 0.4132], ["Sc", 0.3094, 0.0241, 0.2943], ["O", 0.2054, 0.1797, 0.7443], ["O", 0.0782, 0.78, 0.3757], ["O", 0.8133, 0.0061, 0.4568], ["Hf", 0.6733, 0.6489, 0.3603], ["O", 0.4272, 0.1398, 0.7167], ["O", 0.588, 0.5135, 0.5479], ["Sc", 0.2415, 0.2559, 0.6665], ["O", 0.7905, 0.4993, 0.5436], ["O", 0.1799, 0.6488, 0.8198], ["O", 0.4785, 0.3152, 0.7862], ["O", 0.2669, 0.5374, 0.5018], ["H", 0.1137, 0.8145, 0.2443], ["H", 0.5141, 0.7254, 0.2709], ["H", 0.8157, 0.1378, 0.3094], ["H", 0.1673, 0.337, 0.2855], ["H", 0.1212, 0.1406, 0.8397], ["H", 0.6166, 0.5367, 0.8955], ["H", 0.8665, 0.9421, 0.8896], ["H", 0.531, 0.7791, 0.822]]}, "structure_after_r2scan": {"lattice_angstrom": [[12.271, 0.0, 0.0], [-6.135, 10.627, 0.0], [0.0, 0.0, 24.058]], "sites_fractional": [["Mo", 0.2025, 0.684, 0.0665], ["Te", 0.8715, 0.3549, 0.9934], ["Te", 0.8731, 0.354, 0.1417], ["Mo", 0.3737, 0.0266, 0.0672], ["Te", 0.0389, 0.6876, 0.9916], ["Te", 0.0385, 0.6865, 0.1417], ["Mo", 0.2038, 0.187, 0.0663], ["Te", 0.8748, 0.8553, 0.9942], ["Te", 0.8747, 0.8565, 0.1414], ["Mo", 0.3735, 0.5252, 0.0663], ["Te", 0.0384, 0.1878, 0.991], ["Te", 0.0398, 0.1887, 0.142], ["Mo", 0.545, 0.8549, 0.0664], ["Te", 0.205, 0.521, 0.9909], ["Te", 0.2062, 0.5209, 0.142], ["Mo", 0.5409, 0.3541, 0.0677], ["Te", 0.2069, 0.0221, 0.9912], ["Te", 0.207, 0.025, 0.142], ["Mo", 0.7055, 0.687, 0.0677], ["Te", 0.3737, 0.3559, 0.9929], ["Te", 0.372, 0.3559, 0.1409], ["Mo", 0.8732, 0.0245, 0.067], ["Te", 0.542, 0.6888, 0.991], ["Te", 0.5408, 0.688, 0.142], ["Mo", 0.7029, 0.1869, 0.0678], ["Te", 0.3736, 0.8555, 0.9933], ["Te", 0.3747, 0.8541, 0.1378], ["Mo", 0.8731, 0.5228, 0.0679], ["Te", 0.5398, 0.1893, 0.9915], ["Te", 0.54, 0.1891, 0.1435], ["Mo", 0.0438, 0.8557, 0.0674], ["Te", 0.7079, 0.5218, 0.9939], ["Te", 0.7059, 0.521, 0.1432], ["Mo", 0.0411, 0.3545, 0.0666], ["Te", 0.7068, 0.0246, 0.9921], ["Te", 0.7069, 0.022, 0.1425], ["O", 0.5763, 0.4683, 0.8668], ["Hf", 0.7878, 0.1464, 0.4943], ["O", 0.3129, 0.5119, 0.3923], ["O", 0.911, 0.2979, 0.44], ["O", 0.0893, 0.25, 0.2972], ["O", 0.6138, 0.8343, 0.6295], ["O", 0.332, 0.5035, 0.869], ["O", 0.6552, 0.2696, 0.7645], ["O", 0.0852, 0.5471, 0.4393], ["O", 0.0938, 0.5728, 0.7022], ["O", 0.2833, 0.0994, 0.4883], ["O", 0.6033, 0.7576, 0.3466], ["O", 0.2378, 0.6808, 0.3291], ["O", 0.8042, 0.8058, 0.4075], ["Hf", 0.4266, 0.7482, 0.5976], ["Sc", 0.9086, 0.4589, 0.4905], ["O", 0.2497, 0.9542, 0.8258], ["O", 0.621, 0.0213, 0.5378], ["Sc", 0.5572, 0.0543, 0.3489], ["O", 0.2494, 0.4276, 0.6678], ["Sc", 0.4712, 0.5688, 0.5112], ["O", 0.2754, 0.2141, 0.8494], ["Hf", 0.7474, 0.1802, 0.7496], ["Hf", 0.1847, 0.8012, 0.7803], ["Sc", 0.3212, 0.7809, 0.2616], ["O", 0.1625, 0.8259, 0.49], ["Sc", 0.747, 0.9362, 0.3762], ["O", 0.8979, 0.1419, 0.7636], ["O", 0.841, 0.0962, 0.5682], ["O", 0.6603, 0.6364, 0.6474], ["O", 0.3107, 0.2544, 0.3512], ["O", 0.1954, 0.9489, 0.7227], ["O", 0.5991, 0.3301, 0.6301], ["O", 0.3403, 0.7511, 0.438], ["Hf", 0.7813, 0.6454, 0.5845], ["Hf", 0.755, 0.3433, 0.6039], ["Hf", 0.461, 0.555, 0.6825], ["Hf", 0.2076, 0.4434, 0.5814], ["Hf", 0.111, 0.1425, 0.3509], ["O", 0.4003, 0.5004, 0.7651], ["O", 0.4083, 0.9932, 0.4778], ["O", 0.8211, 0.2997, 0.5367], ["O", 0.5518, 0.2822, 0.5182], ["Hf", 0.8997, 0.9058, 0.4762], ["O", 0.7096, 0.4953, 0.7414], ["O", 0.8714, 0.4664, 0.653], ["Hf", 0.033, 0.8506, 0.6724], ["Sc", 0.3945, 0.6937, 0.3664], ["Hf", 0.6833, 0.0264, 0.6226], ["O", 0.9237, 0.0054, 0.3426], ["O", 0.8018, 0.9638, 0.8863], ["Sc", 0.1967, 0.9303, 0.4206], ["Sc", 0.4967, 0.2925, 0.3223], ["O", 0.6483, 0.158, 0.4387], ["Hf", 0.191, 0.2043, 0.5019], ["O", 0.7307, 0.133, 0.8287], ["O", 0.4677, 0.9203, 0.6422], ["O", 0.3564, 0.8341, 0.5447], ["O", 0.1999, 0.8479, 0.2502], ["O", 0.4133, 0.5647, 0.5936], ["O", 0.512, 0.7528, 0.5195], ["Sc", 0.0701, 0.6149, 0.3637], ["O", 0.5647, 0.9187, 0.3983], ["O", 0.4328, 0.3747, 0.6683], ["O", 0.3379, 0.8516, 0.7344], ["Hf", 0.7425, 0.814, 0.6807], ["O", 0.9119, 0.3592, 0.7456], ["Hf", 0.2852, 0.96, 0.5435], ["Sc", 0.4625, 0.3169, 0.5824], ["Hf", 0.8857, 0.1342, 0.8487], ["O", 0.7304, 0.1967, 0.6528], ["Hf", 0.3952, 0.3915, 0.835], ["O", 0.8801, 0.8551, 0.6164], ["O", 0.0482, 0.4155, 0.616], ["O", 0.9411, 0.687, 0.6288], ["O", 0.1392, 0.2393, 0.4243], ["Hf", 0.4947, 0.8347, 0.7233], ["O", 0.2339, 0.6293, 0.5896], ["O", 0.5299, 0.4774, 0.332], ["O", 0.7608, 0.115, 0.3441], ["O", 0.5743, 0.5643, 0.4378], ["O", 0.095, 0.0425, 0.655], ["Sc", 0.9591, 0.8503, 0.351], ["O", 0.7832, 0.4409, 0.4311], ["O", 0.0257, 0.0809, 0.8237], ["O", 0.8186, 0.7447, 0.5164], ["O", 0.103, 0.3086, 0.5215], ["O", 0.392, 0.0669, 0.3759], ["Hf", 0.0053, 0.075, 0.7365], ["O", 0.388, 0.6762, 0.6797], ["O", 0.4341, 0.9472, 0.2915], ["Hf", 0.206, 0.6738, 0.5028], ["O", 0.9339, 0.4505, 0.3365], ["O", 0.2624, 0.2725, 0.5813], ["O", 0.3582, 0.3747, 0.4825], ["Hf", 0.9621, 0.0545, 0.6085], ["O", 0.0353, 0.5895, 0.5386], ["Sc", 0.6872, 0.4158, 0.814], ["O", 0.6356, 0.2466, 0.3348], ["O", 0.1427, 0.0017, 0.3261], ["O", 0.5926, 0.7331, 0.7304], ["O", 0.9785, 0.311, 0.8726], ["Sc", 0.0079, 0.4472, 0.823], ["O", 0.016, 0.7292, 0.7398], ["Sc", 0.0561, 0.5969, 0.6227], ["Sc", 0.6452, 0.4548, 0.479], ["O", 0.8732, 0.4968, 0.8178], ["Hf", 0.3971, 0.407, 0.3984], ["Hf", 0.3047, 0.1177, 0.7851], ["O", 0.4514, 0.7694, 0.8063], ["O", 0.9106, 0.8833, 0.7268], ["Hf", 0.7997, 0.3186, 0.3783], ["Hf", 0.3449, 0.9828, 0.67], ["O", 0.422, 0.6961, 0.2765], ["O", 0.0457, 0.2115, 0.6703], ["Sc", 0.136, 0.4047, 0.4463], ["O", 0.8209, 0.6967, 0.3172], ["O", 0.41, 0.1793, 0.2623], ["Hf", 0.0696, 0.3975, 0.6994], ["Hf", 0.4975, 0.891, 0.4774], ["O", 0.1886, 0.8661, 0.6191], ["Sc", 0.5566, 0.3249, 0.7114], ["O", 0.826, 0.0078, 0.667], ["O", 0.1464, 0.4279, 0.7774], ["Hf", 0.4887, 0.1709, 0.4516], ["O", 0.0523, 0.9649, 0.4281], ["Hf", 0.3012, 0.5775, 0.8062], ["O", 0.3751, 0.0996, 0.6013], ["Sc", 0.8957, 0.5379, 0.7318], ["O", 0.6409, 0.0038, 0.7179], ["O", 0.0295, 0.0432, 0.5313], ["O", 0.5175, 0.3281, 0.4136], ["Sc", 0.3049, 0.0202, 0.2945], ["O", 0.1988, 0.1749, 0.7438], ["O", 0.074, 0.7774, 0.377], ["O", 0.8085, 0.0032, 0.4571], ["Hf", 0.6692, 0.6462, 0.3609], ["O", 0.4213, 0.1345, 0.7178], ["O", 0.5817, 0.5084, 0.5485], ["Sc", 0.2373, 0.2528, 0.6668], ["O", 0.7856, 0.4962, 0.5445], ["O", 0.1738, 0.6432, 0.8201], ["O", 0.4692, 0.3087, 0.7873], ["O", 0.2628, 0.5356, 0.5027], ["H", 0.1124, 0.8142, 0.2417], ["H", 0.5082, 0.7187, 0.2703], ["H", 0.8195, 0.1381, 0.3134], ["H", 0.1531, 0.3283, 0.2817], ["H", 0.1115, 0.1294, 0.8395], ["H", 0.6093, 0.5299, 0.8962], ["H", 0.848, 0.9198, 0.8824], ["H", 0.5255, 0.7816, 0.826]]}, "definitions": "The barrier for holes is the channel's valence edge less the insulator's, and that for electrons is the insulator's conduction edge less the channel's. By our own rule, the glass's valence edge passes over one filled level for every 20 anions, which in oxides usually puts it 0.2 to 0.7 eV under the highest, and with nitrogen can put it further. Its conduction edge passes over up to as many empty levels that are spread over fewer than ten atoms.", "run_times": ["r²SCAN and HSE06 on the channel in our DFT code, 2 runs (3 to 12 atoms): 17 to 235 s each on 16 vCPUs (AMD EPYC, Intel Xeon).", "melt, quench and vibrations of the glass with PET-MAD, 6 runs (98 atoms): 1,134 to 1,281 s each on 4 vCPUs (Intel Xeon).", "r²SCAN relaxation of the glass in our DFT code, 6 runs (98 atoms): 154 to 332 s each on 16 vCPUs (AMD EPYC, Intel Xeon).", "levels of the glass in our DFT code, once with HSE06 and twice with dielectric-dependent PBE0, 6 runs (98 atoms): 350 to 711 s each on 16 vCPUs (AMD EPYC, Intel Xeon).", "melt and quench of the film with PET-MAD, 16 runs (152 atoms): 2,460 to 2,853 s each on 4 vCPUs (AMD EPYC).", "relaxation of the sheet on the film with PET-MAD and D3, 16 runs (188 atoms): 469 to 1,089 s each on 4 vCPUs (AMD EPYC).", "r²SCAN+rVV10 relaxation of the stack in our DFT code, 16 runs (188 atoms): 131 to 362 s each on 16 vCPUs (AMD EPYC, Intel Xeon)."]}